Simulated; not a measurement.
{"formula": "Mg2Rh5InSi2", "space_group": "P4/mbm", "property": "plasma frequency and Fermi velocity", "method": {"name": "r²SCAN", "program": "The DFT code and BoltzTraP2 26.3.1", "known_error": "In our tests on 28 metals, its plasma frequencies missed the measured ones by 13% in the median and were mostly too high, most of all in the magnets Fe and FeSn, at 1.7 and 2.6 times the measured."}, "notes": ["BoltzTraP2 interpolated the bands from 1215 irreducible k-points. The sums over the Fermi surface are at 300 K, without spin–orbit coupling. The plasma frequency is Drude's, unscreened. All electrons are taken to have one mean free path λ, which isn't calculated. Correlations that make electrons heavier are left out."], "structure": {"cell": {"a": 9.591, "c": 3.321}, "sites": [["Mg", "4g", 0.172, 0.672, 0], ["Rh", "2c", 0, 0.5, 0.5], ["Rh", "8j", 0.0735, 0.2122, 0.5], ["In", "2a", 0, 0, 0], ["Si", "4g", 0.3727, 0.8727, 0]], "relaxed_in": "r²SCAN", "starting_structure": "a calculated one from the Alexandria database"}, "values": {"plasma_frequency_eV": 3.92, "rms_fermi_velocity_1e5_m_per_s": 5.79, "resistivity_times_mean_free_path_1e-16_ohm_m2": 19.2, "lowest_plasma_frequency_eV": 2.23, "highest_plasma_frequency_eV": 6.01, "resistivity_times_mean_free_path_along_best_axis_1e-16_ohm_m2": 8.39, "resistivity_times_mean_free_path_along_worst_axis_1e-16_ohm_m2": 54.3}, "ground_state": {"method": "r²SCAN", "program": "dft", "energy_above_hull_meV_per_atom": 6, "magnetic_order": "none"}, "notes_on_the_results": {"notes": ["The plasma frequency is 2.23 eV in the ab plane and 6.01 along c, with a root mean square of 3.92. On their own k-mesh, these sums have 0.27 states per eV and atom at the Fermi level.", "The resistivity times λ is 54.3 × 10⁻¹⁶ Ω m² in the ab plane and 8.39 along c, with a harmonic mean of 19.2."]}, "run_times": {"this_property": ["r²SCAN single point with band energies, 10 runs (20 atoms, 144 k-points): from 13 s (bands at 40 k-points) to 36 s (bands at 608 k-points) on 16 vCPUs (AMD EPYC), summing to 4.6 min.", "BoltzTraP2, band interpolation and Boltzmann transport, 5 runs (20 atoms): from 3 s (10 bands, 40 irreducible k-points) to 12 s (11 bands, 1,215 irreducible k-points) on 4 vCPUs (AMD EPYC), summing to 29 s.", "Together these used 76 vCPU-minutes."]}}